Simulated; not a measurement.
{"formula": "SrIr6SiSb3", "space_group": "P-6m2", "property": "relaxed structure and formation energy", "method": {"name": "r²SCAN", "program": "our DFT code", "known_error": "On compounds other than oxides and halides in our tests, it missed measured formation enthalpies by 0.06 eV per atom and volumes by 1.6% on average. Its competing phases and elements may have used any of our builds. Put on one zero, their energies agreed within 0.13 meV per atom in nine of ten, but about one magnetic run in fifty ended in another state."}, "notes": ["A learned potential took the relaxation's first steps, and DFT finished it. No distortion of lower symmetry was looked for, except any that an order of spins or orbitals brings, so the crystal may be unstable against one.", "The values with spin–orbit coupling rest on a further run, with no atom moved. All the others leave it out. In our tests on six compounds, our DFT code and VASP differed by 0.01 eV per atom on average in the coupling's effect on the formation energy.", "The hull is built from a list of measured and predicted phases of these elements, in the same method. Most of those were relaxed by a learned potential and then loosely by DFT, which in a few left the potential's cell as it was.", "In our tests the cohesive energies of 22 transition metals missed by 0.4 eV per atom on average, and a compound carries its elements' errors in proportion.", "The states at the Fermi level are averaged over about 0.1 eV.", "A label such as Ir1 counts that element's sites, in the structure's order.", "The formation energy is relative to fcc Sr (ferromagnetic in r²SCAN, unlike the real metal; the moments lower that metal by about 8 meV per Sr atom), fcc Ir, diamond Si and rhombohedral Sb.", "Our list of phases has no other structure of this formula, so none was compared."], "structure": {"cell": {"a": 7.478, "c": 4.003}, "sites": [["Sr", "1a", 0, 0, 0], ["Ir", "3j", 0.5212, 0.4788, 0], ["Ir", "3k", 0.2103, 0.7897, 0.5], ["Si", "1c", "1/3", "2/3", 0], ["Sb", "3k", 0.809, 0.191, 0.5]], "relaxed_in": "r²SCAN", "before_relaxation": {"source": "a calculated one from the Open Quantum Materials Database", "space_group": "P-6m2", "cell": {"a": 7.528, "c": 4.039}, "sites": [["Sr", "1a", 0, 0, 0], ["Ir", "3j", 0.5217, 0.4783, 0], ["Ir", "3k", 0.2103, 0.7897, 0.5], ["Si", "1c", "1/3", "2/3", 0], ["Sb", "3k", 0.8091, 0.1909, 0.5]]}}, "values": {"formation_energy_eV_per_atom": -0.387, "energy_above_hull_meV_per_atom": 102, "cohesive_energy_eV_per_atom": 5.55, "band_gap_eV": 0.0, "states_at_fermi_level_per_eV_per_atom": 0.34, "unenhanced_sommerfeld_coefficient_mJ_per_K2_per_mol_of_atoms": 0.8, "density_g_per_cm3": 14.0, "volume_Å3_per_atom": 17.62, "magnetic_order": "none", "formation_energy_with_spin_orbit_eV_per_atom": -0.353, "band_gap_with_spin_orbit_eV": 0.0, "states_at_fermi_level_with_spin_orbit_per_eV_per_atom": 0.34, "dimensions_of_bonding": 3, "is_polar": false, "nearest_neighbours_Å": {"Ir–Si": 2.43, "Ir–Sb": 2.61, "Sr–Sb": 3.18}, "neighbours": {"Sr": "6 Sb at 3.18 Å and 6 Ir at 3.38 Å", "Ir1": "1 Si at 2.43 Å, 4 Sb at 2.74 Å and 4 Ir at 2.93 Å", "Ir2": "2 Si at 2.56 Å, 2 Sb at 2.61 Å, 6 Ir (2 at 2.76 and 4 at 2.93 Å) and 2 Sr at 3.38 Å", "Si": "9 Ir (3 at 2.43 and 6 at 2.56 Å)", "Sb": "6 Ir (2 at 2.61 and 4 at 2.74 Å), 2 Sr at 3.18 Å and 2 Sb at 3.19 Å"}, "lowest_mixture_of_other_formulas": [{"formula": "Ir", "share_of_atoms": 0.309}, {"formula": "IrSb2", "space_group": "P2_1/c", "share_of_atoms": 0.3, "formation_energy_eV_per_atom": -0.434, "structure_is_from": "the Materials Project"}, {"formula": "Ir3Si2", "space_group": "P-3m1", "share_of_atoms": 0.227, "formation_energy_eV_per_atom": -0.68, "structure_is_by_analogy": true}, {"formula": "Sr5Sb4", "space_group": "Cmce", "share_of_atoms": 0.164, "formation_energy_eV_per_atom": -1.251, "structure_is_by_analogy": true}], "energy_above_that_mixture_meV_per_atom": 102}, "notes_on_the_results": {"notes": ["No lower state came from starting with parallel spins."]}, "run_times": {"relaxation_and_ground_state": ["The learned potential PET-MAD, first guess at the structure, which DFT may not use (11 atoms): 15 s on 4 vCPUs (Intel Xeon).", "Our DFT code, r²SCAN single point, 5 runs (11 atoms): from 20 s (225 k-points, light settings) to 45 s (588 k-points) on 4 vCPUs (Intel Xeon), summing to 2.5 min.", "Our DFT code, r²SCAN relaxation (11 atoms, 250 k-points, 5 steps): 20 s on 16 vCPUs (Intel Xeon).", "Our DFT code, r²SCAN single point with band energies (11 atoms, 270 k-points, bands at 120 k-points): 25 s on 16 vCPUs (Intel Xeon).", "Our DFT code, r²SCAN single point with density of states (11 atoms, 112 k-points, 896-point k-mesh for the density of states): 40 s on 4 vCPUs (Intel Xeon).", "Our DFT code, r²SCAN+SOC single point with density of states (11 atoms, 112 k-points, 896-point k-mesh for the density of states): 38 s on 16 vCPUs (Intel Xeon).", "Together these used 36 vCPU-minutes."]}}